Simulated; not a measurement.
{"formula": "TaW2B4", "space_group": "Immm", "property": "relaxed structure and formation energy", "method": {"name": "r²SCAN", "program": "our DFT code", "known_error": "On alloys and other crystals with few anions or none in our tests, it missed measured formation enthalpies by 0.05 eV per atom and volumes by 1.5% on average. Its competing phases and elements may have used any of our builds. Put on one zero, their energies agreed within 0.13 meV per atom in nine of ten, but about one magnetic run in fifty ended in another state."}, "notes": ["A learned potential took the relaxation's first steps, and DFT finished it. No distortion of lower symmetry was looked for, except any that an order of spins or orbitals brings, so the crystal may be unstable against one.", "The values with spin–orbit coupling rest on a further run, with no atom moved. All the others leave it out. In our tests on six compounds, our DFT code and VASP differed by 0.01 eV per atom on average in the coupling's effect on the formation energy.", "The hull is built from a list of measured and predicted phases of these elements, in the same method. Most of those were relaxed by a learned potential and then loosely by DFT, which in a few left the potential's cell as it was.", "In our tests the cohesive energies of 22 transition metals missed by 0.4 eV per atom on average, and a compound carries its elements' errors in proportion.", "The states at the Fermi level are averaged over about 0.1 eV.", "A label such as B1 counts that element's sites, in the structure's order.", "The formation energy is relative to bcc Ta, bcc W and α-rhombohedral B.", "Our list of phases has no other structure of this formula, so none was compared."], "values": {"formation_energy_eV_per_atom": -0.508, "energy_above_hull_meV_per_atom": 29, "cohesive_energy_eV_per_atom": 7.46, "band_gap_eV": 0.0, "states_at_fermi_level_per_eV_per_atom": 0.29, "unenhanced_sommerfeld_coefficient_mJ_per_K2_per_mol_of_atoms": 0.69, "density_g_per_cm3": 14.32, "volume_Å3_per_atom": 9.8, "magnetic_order": "none", "formation_energy_with_spin_orbit_eV_per_atom": -0.491, "band_gap_with_spin_orbit_eV": 0.0, "states_at_fermi_level_with_spin_orbit_per_eV_per_atom": 0.3, "dimensions_of_bonding": 3, "is_polar": false, "nearest_neighbours_Å": {"B–B": 1.82, "W–B": 2.31, "Ta–B": 2.4}, "neighbours": {"Ta": "12 B (8 at 2.40 and 4 at 2.47 Å), 4 W at 3.00 Å and 4 Ta (2 at 3.09 and 2 at 3.20 Å)", "W": "7 B (2 at 2.31, 4 at 2.33 and 1 at 2.48 Å), 8 W (4 at 2.85, 2 at 3.09 and 2 at 3.20 Å) and 2 Ta at 3.00 Å", "B1": "3 B at 1.82 Å, 2 W at 2.31 Å and 4 Ta at 2.40 Å", "B2": "2 B at 1.82 Å (116° apart), 5 W (4 at 2.33 and 1 at 2.48 Å) and 2 Ta at 2.47 Å"}, "lowest_mixture_of_other_formulas": [{"formula": "WB", "space_group": "I4_1/amd", "share_of_atoms": 0.49, "formation_energy_eV_per_atom": -0.379, "structure_is_from": "the Materials Project"}, {"formula": "Ta5B12", "space_group": "R-3m", "share_of_atoms": 0.347, "formation_energy_eV_per_atom": -0.711, "structure_is_from": "our own calculations"}, {"formula": "TaWB2", "space_group": "Amm2", "share_of_atoms": 0.163, "formation_energy_eV_per_atom": -0.642, "structure_is_by_analogy": true}], "energy_above_that_mixture_meV_per_atom": 29}, "structure": {"cell": {"a": 3.089, "b": 3.202, "c": 13.873}, "sites": [["Ta", "2a", 0, 0, 0], ["W", "4j", 0.5, 0, 0.1856], ["B", "4i", 0, 0, 0.4343], ["B", "4j", 0.5, 0, 0.3646]], "relaxed_in": "r²SCAN", "before_relaxation": {"source": "a calculated one, made by putting other elements into a structure from the Materials Project or the Crystallography Open Database and relaxing it with the learned potential PET-OMat", "space_group": "Immm", "cell": {"a": 3.1, "b": 3.249, "c": 13.839}, "sites": [["Ta", "2a", 0, 0, 0], ["W", "4j", 0.5, 0, 0.186], ["B", "4i", 0, 0, 0.4345], ["B", "4j", 0.5, 0, 0.3637]]}}, "notes_on_the_results": {"notes": ["The relaxed crystal is itself among the listed phases, one from Alexandria.", "No lower state came from starting with parallel spins."]}, "run_times": {"relaxation_and_ground_state": ["The learned potential PET-MAD, first guess at the structure, which DFT may not use (7 atoms): 14 s on 4 vCPUs (Intel Xeon).", "Our DFT code, r²SCAN single point, 5 runs (7 atoms): from 7 s (144 k-points, spin-polarised) to 14 s (1,280 k-points) on 4 vCPUs, summing to 48 s.", "Our DFT code, r²SCAN relaxation, 2 runs (7 atoms): 7 s (576 k-points, 6 steps) and 8 s (1,280 k-points, 5 steps) on 16 vCPUs (AMD EPYC).", "Our DFT code, r²SCAN single point with band energies (7 atoms, 675 k-points, bands at 512 k-points): 4 s on 16 vCPUs (AMD EPYC).", "Our DFT code, r²SCAN single point with density of states (7 atoms, 405 k-points, 3,240-point k-mesh for the density of states): 7 s on 16 vCPUs (AMD EPYC).", "Our DFT code, r²SCAN+SOC single point with density of states (7 atoms, 405 k-points, 3,240-point k-mesh for the density of states): 15 s on 16 vCPUs (AMD EPYC).", "Together these used 15 vCPU-minutes."]}}